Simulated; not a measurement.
{"formula": "Sr2PaH8", "space_group": "Immm", "property": "magnetic ground state among collinear orders", "method": {"name": "r²SCAN", "program": "dft", "known_error": "On compounds of Ce, Yb and the actinides in our tests, it told rightly whether a magnet has a net moment or is an antiferromagnet in 29 of 41, and gave moments to 30 of 43 that have no magnetic order. Its competing phases and elements may have used any of our builds. Put on one zero, their energies agreed within 0.13 meV per atom in nine of ten, but about one magnetic run in fifty ended in another state."}, "notes": ["The moments are spins alone, and a site's is that within a sphere whose radius is about 0.4 of its atom's shortest bond.", "The values with spin–orbit coupling rest on a further run, with no atom moved and the spins started along c. All the others leave it out.", "The polarisation is averaged over about 0.1 eV.", "Few compounds of Pa have been made, so a missing competing phase is likelier than usual.", "A partly filled 5f shell has several states in r²SCAN, and a calculation can end in one that is up to 0.1 eV per atom above the lowest, with another gap and another ranking of the magnetic orders. In our tests, r²SCAN's volumes for metals with moments on uranium, plutonium or americium ran from 6% too small to 15% too large.", "r²SCAN can give a metal moments that are too large, or that the real one lacks, and can choose the wrong order."], "caution": "Some of these results are doubtful; see the notes after them.", "values": {"magnetic_order": "ferromagnetic", "kind_of_order_is_decided_in_this_method": false, "net_moment_μB_per_formula_unit": 1.0, "magnetisation_T": 0.091, "site_moments_μB": {"Pa": 0.74}, "spin_polarisation_at_fermi_level_percent": 100, "whole_band_gap_of_the_insulating_spin_eV": 2.32, "with_spin_orbit": {"sizes_of_spin_moments_μB": {"Pa": 0.66}, "net_spin_moment_μB_per_formula_unit": 0.94}, "without_it_on_the_same_k_points": {"sizes_of_spin_moments_μB": {"Pa": 0.74}, "net_spin_moment_μB_per_formula_unit": 1.0}, "list_of_orders_from_another_structure_or_filling": [{"order": "spins opposed in half of the Pa–Pa pairs at 3.70 Å, all at 5.92 Å and half at 6.74 Å", "energy_meV_per_magnetic_atom": -31}, {"order": "spins opposed in half of the Pa–Pa pairs at 3.70 Å, none at 5.92 Å and 1/4 at 6.74 Å", "energy_meV_per_magnetic_atom": -27}, {"order": "spins opposed in all of the Pa–Pa pairs at 3.70 Å, all at 5.92 Å and half at 6.74 Å", "energy_meV_per_magnetic_atom": -24}, {"order": "parallel spins", "energy_meV_per_magnetic_atom": 0}]}, "structure": {"cell": {"a": 3.721, "b": 5.943, "c": 11.552}, "sites": [["Sr", "4i", 0, 0, 0.3229], ["Pa", "2a", 0, 0, 0], ["H", "4h", 0, 0.2495, 0.5], ["H", "4j", 0.5, 0, 0.1361], ["H", "8l", 0, 0.2515, 0.1458]], "relaxed_in": "r²SCAN", "starting_structure": "a calculated one from the Alexandria database"}, "ground_state": {"method": "r²SCAN", "program": "dft", "energy_above_hull_meV_per_atom": 0}, "notes_on_the_results": {"notes": ["By their coarse meshes of k-points, the list's energies can be several meV off.", "The moments on protactinium are the spins alone, without the orbital moment, which opposes the spin and is usually as large or larger. The real moments on protactinium, and their order, may be quite different, and in many such metals they vanish.", "The magnetic order is undecided, since the lowest states are too close to rank with confidence. One of them has opposed spins and no net moment, and the values are for another.", "This is the lowest state found from eight collinear starts. The list's distances and energies, per Pa, are from rougher runs with fewer k-points, on the structure to which parallel spins first relaxed. With the two compared states relaxed and with the full k-points, the best other state lies 2.0 meV per Pa higher. The list leaves out further states, from +0.1 up.", "Parallel spins gain 42 meV per Pa by a distortion that changes the crystal's symmetry, to which an opposed order led, and the comparison allows for that. Much of that gain may come from another filling of the f orbitals, and not from the atoms' moves.", "The list is from before parallel spins gained 42 meV per Pa, so its differences hold much of that gain, and aren't couplings of the spins.", "It is a half-metal, with its gap in the minority spin. DFT can miss strong correlation in the 5f bands of protactinium, so the real states at the Fermi level may be quite different.", "The ground state's bands, in r²SCAN, touch or overlap only slightly, and that functional can close a real gap.", "Spin–orbit coupling takes the ground state's density of states at the Fermi level from 0.06 to 0.13 per eV per atom."]}}